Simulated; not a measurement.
{"formula": "LaTiO3", "space_group": "Pm-3m", "property": "shifts of the vibrations at Γ with pressure", "method": {"name": "harmonic modes at Γ, from force constants by displacements in r²SCAN+U, in cells with 2% less and more volume, with the shape and atoms relaxed, in the same magnetic order", "program": "The DFT code, with our own scripts for the modes and their slopes", "known_error": "In our only test on a metal, Sb, the slope was nearly twice the measured one, while in 14 insulators without moments, half of 62 measured slopes, all under 10 cm⁻¹ per GPa, were met within 0.4."}, "notes": ["A Grüneisen parameter is −d ln ν/d ln V, and a slope is that times the frequency over the bulk modulus, both at zero pressure and 0 K.", "In our tests, two codes' Grüneisen parameters differed by up to 0.15 for lines above 170 cm⁻¹, and mostly by up to 0.4 for those from 90 to 150, and none under 90 was compared. For a line near 90 cm⁻¹ that pressure softens fast, they were −5.9 and −4.4.", "In our tests on 20 non-magnetic metals in r²SCAN, 1.5 times the k-points along each axis changed the highest line's Grüneisen parameter by 3% or less in 18, and by 10 and 14% in the other two.", "The k-points can move a metal's low modes far: in our tests a denser mesh raised one by half in one metal, and made a large imaginary one real in another.", "The remaining notes are on the crystal's structure and ground state.", "A real form can lie above another if it is made at high pressure or temperature. DFT can also misrank two forms, as r²SCAN puts rutile above anatase, and hcp Co above bcc.", "r²SCAN+U can choose the wrong magnetic order, or give one to a crystal that really has none.", "A U can give moments to a compound with one d electron that really has none, as it does the metal SrVO₃, and VO₂, whose ions really pair."], "caution": "Some of these results are doubtful; see the notes after them.", "values": {"highest_mode_slope_cm-1_per_GPa": 6.9, "highest_mode_gruneisen_parameter": 2.07, "least_gruneisen_parameter_of_modes_from_50_cm-1": 0.76, "modes": [{"frequency_cm-1": 63, "symmetry": "T1u", "allowed_in": "infrared", "gruneisen_parameter": 19.2, "slope_cm-1_per_GPa": 6.3, "kinetic_energy_and_motion": "O 43%, La 39%, Ti 18%"}, {"frequency_cm-1": 229, "symmetry": "T2u", "allowed_in": "neither Raman nor infrared", "gruneisen_parameter": 1.78, "slope_cm-1_per_GPa": 2.2, "kinetic_energy_and_motion": "O 100%"}, {"frequency_cm-1": 349, "symmetry": "T1u", "allowed_in": "infrared", "gruneisen_parameter": 0.76, "slope_cm-1_per_GPa": 1.4, "kinetic_energy_and_motion": "Ti 50%, O 48%"}, {"frequency_cm-1": 627, "symmetry": "T1u", "allowed_in": "infrared", "gruneisen_parameter": 2.07, "slope_cm-1_per_GPa": 6.9, "kinetic_energy_and_motion": "O 89%; stretches Ti–O"}], "bulk_modulus_GPa": 189}, "structure": {"cell": {"a": 3.946}, "sites": [["La", "1a", 0, 0, 0], ["Ti", "1b", 0.5, 0.5, 0.5], ["O", "3c", 0, 0.5, 0.5]], "relaxed_in": "r²SCAN+U (U = 1.4 eV on Ti)", "starting_structure": "a calculated one from the Materials Project"}, "ground_state": {"method": "r²SCAN+U", "program": "dft", "energy_above_hull_meV_per_atom": 107, "magnetic_order": "ferromagnetic", "kind_of_order_is_decided_in_this_method": false}, "notes_on_the_results": {"notes": ["If it's really a metal, free electrons largely hide the infrared lines.", "Its harmonic spectrum, by frozen waves, isn't settled, since shifts of the atoms by about 0.003 Å changed the energy or the moments by more than harmonic forces allow. So its stability isn't known, and the same may have spoilt the numbers here.", "The remaining notes are on the crystal's structure and ground state.", "The crystal lies 107 meV per atom above another structure of this formula, a measured one (COD 1532652) in space group Pnma.", "The magnetic order is undecided, since the lowest states are too close to rank with confidence.", "The crystal comes out as a metal with its U, which suits insulators: a U favours moments, and an order of charges or orbitals that would open a gap can be missed."]}, "run_times": {"this_property": ["r²SCAN+U relaxation in a fixed cell, 3 runs (5 atoms, 1,458 k-points, spin-polarised, 1 step): 12 s each on 4 vCPUs (AMD EPYC), summing to 36 s.", "r²SCAN+U finite-difference Γ-point phonons with their ground state, 3 runs (5 atoms, 1,458 k-points, spin-polarised): 46 to 55 s each on 16 vCPUs (AMD EPYC), summing to 2.6 min.", "Together these used 44 vCPU-minutes."]}}